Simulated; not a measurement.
{"formula": "Ba3Ir2Sn4", "space_group": "C2/m", "property": "Mössbauer parameters", "of": {"nucleus": "193Ir"}, "method": {"name": "r²SCAN", "program": "dft", "known_error": "These runs use's own PAW data, which differ from the ground state's."}, "notes": ["Spin–orbit coupling is left out, which can move the gradients at and beside Ir and Sn. In our tests it moved some heavy elements' by next to nothing, and Bi's in Bi₂Se₃ by over half."], "values": {"sites": {"Ir": {"isomer_shift_mm_per_s": -0.31, "quadrupole_splitting_mm_per_s": 1.68, "Vzz_1e21_V_per_m2": 10.9, "asymmetry": 0.05, "Vzz_axis": "at 32° to its shortest bond (to Sn)"}}}, "structure": {"cell": {"a": 12.879, "b": 4.735, "c": 9.12, "beta": 102.38}, "sites": [["Ba", "2a", 0, 0, 0], ["Ba", "4i", 0.3969, 0, 0.3103], ["Ir", "4i", 0.2834, 0, 0.6255], ["Sn", "4i", 0.1275, 0, 0.3869], ["Sn", "4i", 0.2876, 0, 0.9168]], "relaxed_in": "r²SCAN", "starting_structure": "a calculated one from the Alexandria database"}, "ground_state": {"method": "r²SCAN", "program": "dft", "energy_above_hull_meV_per_atom": 56, "magnetic_order": "none"}, "notes_on_the_results": {"notes": ["The parameters are for atoms at rest. Velocities are for the γ ray of 73 keV. The splitting has the sign of eQVzz, for the ground level's tabulated quadrupole moment Q of +751 mb (Stone, IAEA, INDC(NDS)-0833, 2021).", "By Löwdin's projections in the DFT code, Ir's d orbitals hold 8.19 electrons, and dxy + dx²−y² − (dxz + dyz)/2 − dz² is −0.06, with z along the axis of Vzz. These counts move charge from anions to cations, so they compare only between sites with like neighbours, and to about 0.03 electron. A positive imbalance makes Vzz more positive, but uneven p orbitals, which aren't counted, often outweigh it.", "The isomer shift is against Ir metal, from the density at the nucleus by a straight line that is fitted to the measured shifts of 7 sites. So few sites make the known error itself unsure, and five of them are complex ions, which we calculated in salts of our own choice."]}, "run_times": {"this_property": ["r²SCAN single point with electric field gradients (9 atoms, 1,620 k-points): 38 s on 16 vCPUs (Intel Xeon).", "r²SCAN single point with electric field gradients on a coarser k-mesh as a check (9 atoms, 768 k-points): 2.0 min on 4 vCPUs (Intel Xeon).", "r²SCAN single point (9 atoms, 384 k-points): 18 s on 16 vCPUs (AMD EPYC).", "Together these used 23 vCPU-minutes."]}}